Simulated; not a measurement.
{"formula": "BaSrIn4", "space_group": "Imm2", "property": "orbital make-up of the electronic states", "method": {"name": "r²SCAN, with Löwdin's projections of the states", "program": "our DFT code", "known_error": "In our tests on 61 crystals, our DFT code and VASP agreed within 0.05 eV on a centre and 1 point on a share nine times in ten, but another choice of orbitals often changes a share by 10 to 60% of itself, and typically moves a centre by 0.1 eV, or by 0.3 for an early metal's d and 0.7 for a metal's p."}, "notes": ["Our DFT code projects the states on free atoms' orbitals, made orthogonal by Löwdin's method, and our own script averages over energy, so counts and shares are approximate.", "A shell's centre is the mean energy of the middle 80% of its filled states, over all its element's atoms, and its marks are the means around their 10% and 90% points. Its count includes its share of the bonds, so a formally empty shell has one too.", "Energies are from the Fermi level, and states are counted down to −17 eV. A shell may have gaps between its marks, so its centre is a mean and needn't be a level. Weight in a distant band can pull a mark far out, and the centre too.", "Densities of states are of both spins, and are converged to about 5%, except beside narrow peaks and in dips. Those at the Fermi level are averaged over about 0.1 eV, so beside a steep edge they take in its tail.", "The rest of the states lies in shells that aren't named, such as most elements' outer s, or in no orbital, as between the atoms. Most metals' empty p shells aren't projected on, so their neighbours' counts and shares take in part of that weight.", "The empty d shells of Ba and Sr are projected on for the shares, and not for the counts.", "The d shells of Ba and Sr are wide enough to take in part of the neighbours' states, so their weight at the Fermi level can be too high.", "These states are calculated without spin–orbit coupling, which would split Ba 5p and In 5p."], "caution": "The crystal's structure or ground state is in some doubt; see the notes after the results.", "structure": {"cell": {"a": 5.215, "b": 8.427, "c": 8.559}, "sites": [["Ba", "2a", 0, 0, 0], ["Sr", "2b", 0, 0.5, 0.0881], ["In", "4d", 0, 0.1849, 0.3901], ["In", "4d", 0, 0.3166, 0.7125]], "relaxed_in": "r²SCAN", "starting_structure": "a calculated one from the Alexandria database"}, "values": {"filled_shells": {"Ba 5p": {"electrons_per_atom": 5.9, "centre_eV": -14.25, "lower_mark_eV": -14.5, "upper_mark_eV": -13.8}, "In 5s": {"electrons_per_atom": 1.2, "centre_eV": -5.86, "lower_mark_eV": -7.9, "upper_mark_eV": -2.8}, "In 5p": {"electrons_per_atom": 2.5, "centre_eV": -2.48, "lower_mark_eV": -6.6, "upper_mark_eV": -0.8}}, "states_at_the_fermi_level_per_eV_per_atom": 0.2, "mean_states_per_eV_per_atom_in_ranges_from_the_fermi_level": {"−1.5 to 0 eV": 0.44, "−0.3 to 0 eV": 0.2, "0 to 0.3 eV": 0.23, "0 to 1.5 eV": 0.61}, "shares_at_the_fermi_level_percent": {"In 5p": 53, "Ba 5d": 15, "Sr 4d": 13, "In 5s": 12, "the rest": 7}, "states_at_the_fermi_level_per_eV_per_atom_of_its_element": {"Ba 5d": 0.18, "Sr 4d": 0.15, "In 5s": 0.037, "In 5p": 0.16}}, "ground_state": {"method": "r²SCAN", "program": "our DFT code", "energy_above_hull_meV_per_atom": 17, "magnetic_order": "none"}, "notes_on_the_results": {"notes": ["Within 1.5 eV of the Fermi level the density of states, per eV and atom and averaged over about 0.1 eV, is highest (0.81) at the upper end of that range. Within 1.5 eV of the Fermi level it is lowest (0.19) at +0.05 eV.", "The remaining notes are on the crystal's structure and ground state.", "Another structure of this formula, one from OQMD in space group P-6m2, lies 7 meV per atom below the crystal."]}, "run_times": {"this_property": ["Our DFT code, r²SCAN single point with density of states, 2 runs (6 atoms, 8×8×8 k-mesh, 15×15×15 k-mesh for the density of states): 89 to 94 s each on 16 vCPUs (Intel Xeon).", "Of these, the runs added for the analysis of the shells (methods run: r²SCAN) used 24 vCPU-minutes.", "Of these, the runs added for the analysis of the Fermi level (methods run: r²SCAN) used 25 vCPU-minutes.", "A calculation may also rest on runs that weren't added for it."]}}